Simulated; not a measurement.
{"formula": "C15H15BrO3", "space_group": "P2_1", "property": "spin–orbit splittings at the band edges", "method": {"name": "r²SCAN with spin–orbit coupling", "program": "dft", "known_error": "In our tests on 11 semiconductors with no atom heavier than tellurium, r²SCAN's split-off energies were typically 5% under the measured ones (in Carrier and Wei, arXiv:cond-mat/0403409), while its gaps are usually too narrow, and its spin splittings have had only one test against measurement (Sakano et al., arXiv:1205.3005)."}, "notes": ["The bands, and so the gap, were made self-consistent with spin–orbit coupling, with no atom moved.", "Coordinates of k are in the reciprocal axes of the conventional cell.", "The remaining notes are on the crystal's structure and ground state.", "In a crystal of molecules, the gap in r²SCAN+rVV10 was typically 35 to 45% narrower than by G₀W₀ in our tests."], "values": {"r²SCAN_gap_without_the_coupling_eV": 3.25, "r²SCAN_gap_with_the_coupling_eV": 3.25, "valence_top_at": "near k = (0.33, 0.42, 0.25)", "conduction_bottom_at": "near k = (0.5, 0.42, 0)", "valence_spin_splitting_meV": 1, "conduction_spin_splitting_meV": 0}, "structure": {"cell": {"a": 7.756, "b": 5.857, "c": 15.084, "beta": 101.72}, "sites": [["C", "2a", 0.0276, 0, 0.187], ["C", "2a", 0.1745, 0.7785, 0.0349], ["C", "2a", 0.1963, 0.2361, 0.8021], ["C", "2a", 0.1878, 0.9896, 0.4698], ["C", "2a", 0.2095, 0.013, 0.381], ["C", "2a", 0.2189, 0.0193, 0.179], ["C", "2a", 0.235, 0.9648, 0.0812], ["C", "2a", 0.2582, 0.7996, 0.5194], ["C", "2a", 0.2948, 0.2641, 0.1948], ["C", "2a", 0.3043, 0.8506, 0.3426], ["C", "2a", 0.3352, 0.8622, 0.2479], ["C", "2a", 0.3307, 0.1588, 0.0466], ["C", "2a", 0.3519, 0.6346, 0.4826], ["C", "2a", 0.3762, 0.6634, 0.3948], ["C", "2a", 0.4251, 0.2827, 0.1316], ["H", "2a", 0.1036, 0.6462, 0.0627], ["H", "2a", 0.1167, 0.1177, 0.4998], ["H", "2a", 0.153, 0.1615, 0.3431], ["H", "2a", 0.1861, 0.3852, 0.1762], ["H", "2a", 0.1937, 0.7554, 0.9662], ["H", "2a", 0.2139, 0.0533, 0.8118], ["H", "2a", 0.2153, 0.2863, 0.7353], ["H", "2a", 0.2871, 0.331, 0.8534], ["H", "2a", 0.2333, 0.274, 0.0064], ["H", "2a", 0.3565, 0.2952, 0.2653], ["H", "2a", 0.4057, 0.4876, 0.5222], ["H", "2a", 0.4174, 0.0995, 0.0026], ["H", "2a", 0.4555, 0.4603, 0.1199], ["H", "2a", 0.4525, 0.5407, 0.3653], ["H", "2a", 0.4519, 0.6951, 0.839], ["O", "2a", 0.0168, 0.2807, 0.8094], ["O", "2a", 0.0729, 0.6578, 0.8114], ["O", "2a", 0.4549, 0.7539, 0.2278], ["Br", "2a", 0.228, 0.7632, 0.6401]], "relaxed_in": "r²SCAN+rVV10", "starting_structure": "a measured one from the Crystallography Open Database"}, "ground_state": {"method": "r²SCAN+rVV10", "program": "dft", "energy_above_hull_meV_per_atom": 219, "magnetic_order": "none"}, "notes_on_the_results": {"notes": ["Without the coupling, neither edge is a threefold level that lies clear of the other bands, so no split-off energy is given.", "Spins at the valence edge: the band's two branches lie 1.2 meV apart. The edge lies 0.180 Å⁻¹ from the zone-boundary point k = (0.5, 0.5, 0), where time reversal makes them meet, and 6.8 meV higher than the band there. That is more than the splitting, so the edge has been moved by something else, and no linear coefficient describes it.", "Spins at the conduction edge: the band's two branches lie within 1 meV of each other. The edge lies 0.089 Å⁻¹ from the zone-boundary point k = (0.5, 0.5, 0), where time reversal makes them meet, and 12 meV lower than the band there. That is more than the splitting, so the edge has been moved by something else, and no linear coefficient describes it."]}, "run_times": {"this_property": ["r²SCAN single point, 2 runs (68 atoms): 15 s (18 k-points) and 45 s (60 k-points) on 16 vCPUs (Intel Xeon).", "r²SCAN single point with band energies, 2 runs (68 atoms, 18 k-points): 45 s (bands at 43 k-points) and 85 s (bands at 90 k-points) on 16 vCPUs (Intel Xeon).", "r²SCAN+SOC single point with band energies (68 atoms, 18 k-points, with a search for the band edges over many further k-points): 4.0 min on 16 vCPUs (Intel Xeon).", "Together these used 1.9 vCPU-hours."]}}